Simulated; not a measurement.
{"material": "amorphous Si₄₄Ta₃₂Zr₂₄ oxide", "nominal_atomic_percent": {"O": 68.35, "Si": 13.92, "Ta": 10.13, "Zr": 7.59}, "how_its_cells_were_made": "The learned potential PET-MAD-S 1.6 cooled 6 melts of about 99 atoms (starting temperature 4100 to 4500 K) at 91 to 99 K/ps, with its pressure corrected to DFT's, to 45% of their starting temperature, and then to 300 K in a few ps. VASP, in r²SCAN+rVV10 without spin, then relaxed each glass's atoms and volume at 0 K. Springs kept the hot anions from pairing. So fast a quench leaves more disorder than a real glass has, and the composition may really crystallise or unmix.", "cell": "Number 2 of 6. One cell's values scatter about the glass's.", "atoms_in_the_cell": {"O": 67, "Si": 14, "Ta": 10, "Zr": 7}, "structure": {"method": "A learned potential's quench, last relaxed in r²SCAN+rVV10 by our DFT code.", "cubic_cell_side_angstrom": 10.969, "positions_angstrom": {"O": [[9.25, 1.35, 3.47], [0.22, 1.77, 5.32], [6.57, 3.45, 3.71], [2.44, 4.99, 2.06], [6.43, 3.23, 1.44], [2.84, 6.59, 7.35], [5.12, 2.6, 6.66], [7.1, 7.48, 2.29], [1.8, 2.53, 7.34], [5.19, 1.54, 4.19], [0.39, 10.57, 2.34], [8.7, 1.71, 6.02], [5.5, 9.48, 1.24], [2.69, 6.02, 10.16], [5.21, 5.9, 9.33], [3.96, 10.46, 3.18], [10.78, 2.5, 1.58], [6.92, 6.88, 7.55], [2.99, 6.66, 4.61], [0.8, 7.59, 8.92], [6.6, 9.5, 7.4], [0.63, 6.92, 1.4], [9.12, 7.61, 0.62], [8.44, 2.85, 10.76], [9.94, 0.86, 10.75], [3.52, 0.16, 0.64], [8.73, 6.41, 9.2], [4.62, 1.51, 9.53], [6.36, 3.6, 9.37], [2.94, 7.73, 1.83], [8.89, 5.58, 2.78], [3.48, 4.02, 8.64], [3.17, 0.52, 7.79], [0.79, 5.08, 7.85], [9.33, 8.61, 6.89], [2.75, 0.72, 5.16], [10.63, 0.56, 7.68], [6.79, 8.68, 4.94], [4.67, 7.93, 6.24], [9.13, 9.79, 9.32], [10.1, 5.06, 0.08], [1.44, 9.8, 7.42], [8.91, 10.09, 1.52], [8.33, 1.26, 8.59], [10.12, 3.11, 7.72], [5.65, 1.06, 1.76], [7.29, 0.22, 10.68], [0.47, 5.41, 3.75], [7.48, 5.52, 0.14], [0.71, 8.07, 3.67], [9.36, 6.49, 5.03], [1.43, 0.25, 9.8], [0.52, 9.09, 0.06], [3.19, 9.04, 9.79], [7.02, 8.36, 9.91], [9.53, 3.76, 4.6], [9.28, 8.64, 3.74], [5.01, 5.54, 2.13], [6.79, 5.81, 4.42], [0.72, 3.14, 9.7], [0.63, 7.24, 6.3], [4.94, 10.45, 5.67], [0.25, 10.15, 5.31], [4.65, 5.25, 6.03], [7.34, 4.45, 7.22], [4.1, 3.08, 2.55], [4.15, 4.08, 0.13]], "Si": [[8.68, 0.3, 9.85], [0.7, 3.5, 8.1], [3.77, 6.61, 6.03], [3.89, 5.05, 9.81], [9.72, 2.17, 4.81], [3.89, 4.44, 1.72], [5.57, 2.4, 2.82], [8.95, 6.2, 10.83], [1.26, 6.63, 7.67], [4.19, 0.34, 4.55], [9.89, 5.25, 4.04], [4.62, 10.72, 1.73], [5.71, 9.12, 6.08], [9.43, 1.66, 7.46]], "Ta": [[3.2, 10.87, 9.74], [6.96, 5.34, 8.87], [10.55, 8.42, 5.31], [7.86, 8.33, 8.18], [7.77, 7.38, 4.04], [10.03, 0.67, 1.88], [1.3, 0.46, 6.38], [1.92, 6.58, 3.02], [3.85, 2.33, 7.91], [10.24, 3.18, 10.93]], "Zr": [[6.18, 4.14, 5.66], [10.6, 8.58, 1.89], [2.07, 7.68, 0.03], [6.91, 5.08, 2.24], [7.31, 8.97, 0.76], [6.4, 2.19, 10.7], [0.28, 9.67, 9.02]]}}, "density": {"method": "The volume that VASP's r²SCAN+rVV10 gave after the learned potential's quench.", "known_error": "It was 4% from the measured density (root mean square) in 45 oxide glasses and dense films.", "g_per_cm3": 4.92}, "thermal_conductivity": {"method": "Calculated by the harmonic theory of Allen and Feldman, in r²SCAN+rVV10 without spin, by our plane-wave PAW DFT code. That relaxed the cell's atoms again at its volume, to 0.003 eV/Å, and found its force constants by perturbation theory, at 500 eV and Γ. They were interpolated to 4×4×4 wavevectors, with the long-ranged forces of the Born charges. A mode's diffusivity sums its couplings to the others by the heat flux, and we gave that sum's delta function a Gaussian's standard deviation of 1.3 meV, which is four spacings of the lower half of the modes. The modes have Bose–Einstein statistics, and the structure is frozen at every temperature. Anharmonicity, the long free paths of sound waves, any electrons' heat and a film's interfaces are left out.", "known_error": "It usually reads low, and it failed its check on films. For about 55 bulk oxide glasses at room temperature, it gave a median 0.8 of the measured value, and 0.65 to 1.1 for eight in ten. About a quarter of those were measured as diffusivities, which we multiplied by our own heat capacities. For 19 oxide and nitride films the median was 0.8 too, but that range was 0.5 to 1.6, and it predicted the changes between one laboratory's films no better than assuming none. In–Zn and In–Ga–Zn oxides read 0.45 to 0.75, and no oxide of Hf or Zr could be checked. Other temperatures are nearly unchecked, and the cold values can be much lower still, as Si₃N₄'s was at 100 K.", "at_300_k_w_per_m_k": 0.677, "along_x_y_and_z_at_300_k_w_per_m_k": [0.567, 0.712, 0.754], "by_temperature_w_per_m_k": {"100 K": 0.344, "150 K": 0.47, "200 K": 0.56, "250 K": 0.627, "300 K": 0.677, "400 K": 0.747, "500 K": 0.79, "600 K": 0.818}}, "dielectric_response": {"method": "Perturbation theory in r²SCAN+rVV10 by our DFT code, on a shifted 2×2×2 mesh, with the ions' part from the harmonic modes at Γ. One soft mode can dominate that part in a cell.", "known_error": "These weren't themselves checked against measurements. In 356 oxide cells both constants were a median 2% above those of a method in VASP, whose static constant erred by about 25% against measured oxides. That one was 1.6 to 1.8 times too high for five of nine films with much La or Zr, and only 0.4 to 0.6 of the four highest measured constants, those of Nb₂O₅, SrTa₂O₆, LaLuO₃ and a bismuth borate.", "electronic_dielectric_constant": 3.37, "static_dielectric_constant": 12.1, "mean_born_charges_e": {"O": -2.08, "Si": 3.67, "Ta": 5.35, "Zr": 4.95}}, "run_times": ["r²SCAN+rVV10 relaxation, perturbation theory with a field and Allen–Feldman sums in our DFT code (98 atoms): 527 s on 16 vCPUs (AMD EPYC)."]}